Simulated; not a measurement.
{"formula": "CaFeZrNbO7", "space_group": "C2/c", "property": "refractive index and optical absorption", "method": {"name": "r²SCAN+U by independent particles, moved to HSE06's gap, without excitons, local fields, phonons or spin–orbit coupling", "program": "dft", "known_error": "We have no test on magnets, and in our tests on 54 other crystals with direct gaps over 1.2 eV, it missed the refractive index measured below the gap by 3% on average."}, "notes": ["In a magnet one shift for all transitions is crude, and those within an ion's own shell, which colour many such crystals, are missing.", "The onsets share the error of HSE06's gap. In our tests on 44 magnetic insulators of 3d metals, HSE06 missed the measured gap, mostly an edge of absorption, by 0.7 eV on average, and was usually too wide.", "The remaining notes are on the crystal's structure and ground state.", "In our tests on oxides, the gap in r²SCAN with a U missed measured ones by 0.5 eV on average, and was about as often too wide as too narrow.", "r²SCAN+U can choose the wrong magnetic order, or give one to a crystal that really has none."], "values": {"refractive_index_at_long_wavelengths": 2.14, "electronic_permittivity": 4.58, "refractive_index_at_589_nm": 2.21, "refractive_index_at_589_nm_by_polarisation": {"nearly perpendicular to the bc plane": 2.18, "along b": 2.19, "at 5° from c": 2.25}, "birefringence_at_long_wavelengths": 0.07, "birefringence_at_589_nm": 0.075, "abbe_number": 23, "onset_of_direct_absorption_at_1_per_μm_eV": 3.57, "onset_above_band_gap_eV": 0.05, "onset_of_direct_absorption_at_10_per_μm_eV": 4.56, "direct_absorption_at_589_nm_per_μm": 0, "efficiency_of_an_ideal_solar_cell_0.5_μm_thick_by_direct_absorption_percent": 0.8}, "structure": {"cell": {"a": 12.638, "b": 7.423, "c": 11.466, "beta": 100.64}, "sites": [["Ca", "8f", 0.1239, 0.1228, 0.0012], ["Fe", "4e", 0, 0.0451, 0.25], ["Fe", "4e", 0, 0.6331, 0.25], ["Zr", "8f", 0.1126, 0.3758, 0.473], ["Nb", "8f", 0.2461, 0.3671, 0.2453], ["O", "8f", 0.0027, 0.3786, 0.9227], ["O", "8f", 0.0294, 0.1378, 0.403], ["O", "8f", 0.103, 0.1567, 0.7817], ["O", "8f", 0.113, 0.4461, 0.2923], ["O", "8f", 0.1994, 0.1284, 0.2114], ["O", "8f", 0.2067, 0.422, 0.0712], ["O", "8f", 0.2077, 0.1811, 0.5848]], "relaxed_in": "r²SCAN+U (U = 2.5 eV on Fe)", "starting_structure": "a calculated one from the Materials Project"}, "ground_state": {"method": "r²SCAN+U", "program": "dft", "energy_above_hull_meV_per_atom": 12, "magnetic_order": "antiferromagnetic"}, "notes_on_the_results": {"notes": ["Every transition is moved up by 1.08 eV, which makes the least direct gap 3.54 eV, as in HSE06. That is also its band gap, to within 0.02 eV.", "The transition across r²SCAN+U's least direct gap is forbidden or nearly so: its Kane energy 2|p|²/m is under 0.01 eV. The first transition at that point whose mean Kane energy is 1 eV or more lies 1.48 eV higher.", "Some polarisation reaches 1 per μm at 3.55 eV, and at 3.82 eV all of them do, a spread of 0.27 eV. The first polarisation lies along b and the last at 31° from a, 90° apart.", "Up to 11 eV, the mean ε₂, smoothed by 0.1 eV, has a peak of 5.9 at 6.2 eV.", "The remaining notes are on the crystal's structure and ground state.", "The crystal's relaxation began in space group P-1 with 44 atoms in the primitive cell, and ended within 0.03 Å of the higher symmetry of space group C2/c."]}, "run_times": {"this_property": ["HSE06 single point with band energies (88 atoms, 6 k-points, bands at 3 k-points, spin-polarised): 2.9 min on 32 vCPUs (AMD EPYC).", "r²SCAN+U single point with independent-particle optics (88 atoms, 50 k-points, 769 bands, k·p interpolation between the k-points, spin-polarised): 19 min on 16 vCPUs (AMD EPYC).", "r²SCAN+U single point with independent-particle optics (88 atoms, 50 k-points, 1 k-point for the optics, 279 empty bands, spin-polarised): 8.8 min on 32 vCPUs (AMD EPYC).", "Together these used 11 vCPU-hours."]}}